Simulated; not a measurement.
{"formula": "NaHg2TcO4", "space_group": "I-4m2", "property": "refractive index and optical absorption", "method": {"name": "r²SCAN+rVV10 by independent particles, moved to HSE06's gap, without excitons, local fields, phonons or spin–orbit coupling", "program": "dft", "known_error": "In our tests on 54 crystals with direct gaps over 1.2 eV, it missed the refractive index measured below the gap by 3% on average, while Abbe numbers were about a quarter too high, and absorption near the edge was often only half the measured."}, "notes": ["If p, d or f levels of Hg form a band edge, spin–orbit coupling mixes them, which can brighten a weak or forbidden transition, though not one that parity forbids, and can shrink the spread between polarisations.", "The onsets share the error of HSE06's gap. In our tests on 25 oxides of early transition metals to which it gave 2 to 4 eV, HSE06 missed the measured gap, mostly an edge of absorption, by 0.4 eV on average, and was usually too wide.", "The remaining notes are on the crystal's structure and ground state.", "The gap in r²SCAN+rVV10 is typically 20 to 30% too narrow, by our tests."], "caution": "Some of these results are doubtful; see the notes after them.", "values": {"refractive_index_at_long_wavelengths": 2.1, "electronic_permittivity": 4.41, "refractive_index_at_589_nm": 2.28, "refractive_index_at_589_nm_by_polarisation": {"across c": 2.25, "along c": 2.33}, "birefringence_at_long_wavelengths": 0.034, "birefringence_at_589_nm": 0.09, "abbe_number": null, "onset_of_direct_absorption_at_1_per_μm_eV": 2.29, "onset_above_band_gap_eV": 0.27, "onset_of_direct_absorption_at_10_per_μm_eV": 3.03, "direct_absorption_at_589_nm_per_μm": 0.086, "efficiency_of_an_ideal_solar_cell_0.5_μm_thick_by_direct_absorption_percent": 14.8}, "structure": {"cell": {"a": 6.585, "c": 8.332}, "sites": [["Na", "2a", 0, 0, 0], ["Hg", "2b", 0, 0, 0.5], ["Hg", "2c", 0, 0.5, 0.25], ["Tc", "2d", 0, 0.5, 0.75], ["O", "8i", 0.2886, 0, 0.131]], "relaxed_in": "r²SCAN+rVV10", "starting_structure": "a calculated one from the Alexandria database"}, "ground_state": {"method": "r²SCAN+rVV10", "program": "dft", "energy_above_hull_meV_per_atom": 122, "magnetic_order": "none"}, "notes_on_the_results": {"notes": ["Every transition is moved up by 0.27 eV, which makes the least direct gap 2.02 eV, as in HSE06. That is also its band gap.", "The transition across r²SCAN+rVV10's least direct gap, at Γ, is forbidden or nearly so: its Kane energy 2|p|²/m is under 0.01 eV. The first transition at that point whose mean Kane energy is 1 eV or more lies 2.07 eV higher.", "Some polarisation reaches 1 per μm at 2.24 eV, and at 2.37 eV all of them do, a spread of 0.13 eV. By axis, it is first reached at 2.37 eV across c and 2.24 eV along c.", "Up to 9 eV, the mean ε₂, smoothed by 0.1 eV, has 7 peaks, of which the lowest in energy and the most prominent are 1.3 at 3.0 eV, 13 at 4.7 eV, 8.5 at 5.3 eV and 7.1 at 8.6 eV.", "Light of 589 nm lies above the direct gap, so the index there is the real part of a complex one, which we haven't tested and which can change fast with the wavelength. The mean index rises by 0.1501 from 656 to 486 nm, for an Abbe number of 8.5, which doesn't count, since the crystal absorbs at or near those wavelengths.", "Sunlight (AM1.5G) offers 14.2 mA/cm² above the band gap of 2.02 eV, of which a film 500 nm thick on a mirror, with no reflection at its front, absorbs 9.5. With only the radiative loss of a perfect absorber with that gap, a film's efficiency would be 14.8%."]}, "run_times": {"this_property": ["HSE06 single point with band energies (8 atoms, 75 k-points, bands at 6 k-points): 38 s on 16 vCPUs (Intel Xeon).", "r²SCAN+rVV10 single point with independent-particle optics (8 atoms, 5×5×5 k-mesh, 84 bands, k·p interpolation between the k-points): 26 s on 4 vCPUs (AMD EPYC).", "r²SCAN+rVV10 single point with independent-particle optics (8 atoms, 5×5×5 k-mesh, 1 k-point for the optics, 19 empty bands): 17 s on 4 vCPUs (AMD EPYC).", "Together these used 13 vCPU-minutes."]}}